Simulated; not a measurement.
{"formula": "Hf4CuGa3", "space_group": "Pmm2", "property": "relaxed structure and formation energy", "method": {"name": "r²SCAN", "program": "dft", "known_error": "On alloys and other crystals with few anions or none in our tests, it missed measured formation enthalpies by 0.05 eV per atom and volumes by 1.5% on average. Its competing phases and elements may have used any of our builds. Put on one zero, their energies agreed within 0.13 meV per atom in nine of ten, but about one magnetic run in fifty ended in another state."}, "notes": ["A learned potential took the relaxation's first steps, and DFT finished it. No distortion of lower symmetry was looked for, except any that an order of spins or orbitals brings, so the crystal may be unstable against one.", "The values with spin–orbit coupling rest on a further run, with no atom moved. All the others leave it out.", "The hull is built from a list of measured and predicted phases of these elements, in the same method. Most of those were relaxed by a learned potential and then loosely by DFT, which in a few left the potential's cell as it was.", "In our tests the cohesive energies of 22 transition metals missed by 0.4 eV per atom on average, and a compound carries its elements' errors in proportion.", "The states at the Fermi level are averaged over about 0.1 eV.", "A label such as Hf1 counts that element's sites, in the structure's order.", "The formation energy is relative to hcp Hf, fcc Cu and α-Ga.", "Our list of phases has no other structure of this formula, so none was compared."], "structure": {"cell": {"a": 3.807, "b": 3.782, "c": 10.09}, "sites": [["Hf", "1a", 0, 0, 0], ["Hf", "1b", 0, 0.5, 0.2957], ["Hf", "1c", 0.5, 0, 0.5043], ["Hf", "1d", 0.5, 0.5, 0.7925], ["Cu", "1a", 0, 0, 0.7281], ["Ga", "1b", 0, 0.5, 0.5721], ["Ga", "1c", 0.5, 0, 0.2286], ["Ga", "1d", 0.5, 0.5, 0.0684]], "relaxed_in": "r²SCAN", "before_relaxation": {"source": "a calculated one from the Alexandria database", "space_group": "Pmm2", "cell": {"a": 3.799, "b": 3.832, "c": 10.162}, "sites": [["Hf", "1a", 0, 0, 0], ["Hf", "1b", 0, 0.5, 0.2978], ["Hf", "1c", 0.5, 0, 0.505], ["Hf", "1d", 0.5, 0.5, 0.7946], ["Cu", "1a", 0, 0, 0.7294], ["Ga", "1b", 0, 0.5, 0.5728], ["Ga", "1c", 0.5, 0, 0.2303], ["Ga", "1d", 0.5, 0.5, 0.069]]}}, "values": {"formation_energy_eV_per_atom": -0.461, "energy_above_hull_meV_per_atom": 47, "cohesive_energy_eV_per_atom": 5.19, "band_gap_eV": 0.0, "states_at_fermi_level_per_eV_per_atom": 0.69, "unenhanced_sommerfeld_coefficient_mJ_per_K2_per_mol_of_atoms": 1.63, "density_g_per_cm3": 11.28, "volume_Å3_per_atom": 18.16, "magnetic_order": "none", "formation_energy_with_spin_orbit_eV_per_atom": -0.461, "band_gap_with_spin_orbit_eV": 0.0, "states_at_fermi_level_with_spin_orbit_per_eV_per_atom": 0.69, "dimensions_of_bonding": 3, "is_polar": true, "nearest_neighbours_Å": {"Cu–Ga": 2.46, "Ga–Ga": 2.49, "Hf–Cu": 2.74, "Hf–Ga": 2.77}, "neighbours": {"Hf1": "1 Cu at 2.74 Å, 6 Ga (4 at 2.77 and 2 at 2.99 Å) and 6 Hf (4 at 3.40 and 2 at 3.53 Å)", "Hf2": "7 Ga (4 at 2.77, 1 at 2.79 and 2 at 2.98 Å) and 6 Hf (4 at 3.41 and 2 at 3.53 Å)", "Hf3": "5 Ga (4 at 2.77 and 1 at 2.78 Å), 2 Cu at 2.95 Å and 6 Hf (4 at 3.41 and 2 at 3.47 Å)", "Hf4": "4 Cu at 2.76 Å, 3 Ga (1 at 2.78 and 2 at 2.93 Å) and 6 Hf (4 at 3.40 and 2 at 3.47 Å)", "Cu": "2 Ga at 2.46 Å (100° apart) and 7 Hf (1 at 2.74, 4 at 2.76 and 2 at 2.95 Å)", "Ga1": "2 Cu at 2.46 Å (100° apart) and 7 Hf (4 at 2.77, 1 at 2.79 and 2 at 2.93 Å)", "Ga2 and Ga3": "2 Ga at 2.49 Å (99° apart) and 7 Hf at 2.77 to 2.99 Å"}, "shortest_distances_of_other_pairs_Å": {"Cu–Cu": 3.78}, "lowest_mixture_of_other_formulas": [{"formula": "Hf5Ga3", "space_group": "P6_3/mcm", "share_of_atoms": 0.5, "formation_energy_eV_per_atom": -0.513, "structure_is_from": "the Materials Project"}, {"formula": "HfCuGa", "space_group": "P6_3mc", "share_of_atoms": 0.375, "formation_energy_eV_per_atom": -0.467, "structure_is_from": "Alexandria"}, {"formula": "HfGa", "space_group": "I4_1/amd", "share_of_atoms": 0.125, "formation_energy_eV_per_atom": -0.604, "structure_is_by_analogy": true}], "energy_above_that_mixture_meV_per_atom": 47}, "notes_on_the_results": {"notes": ["The HfGa in the mixture lies 29 meV per atom below a measured form, which is in space group Pbcm (COD 1522450).", "No lower state came from starting with parallel or opposed spins."]}, "run_times": {"relaxation_and_ground_state": ["The learned potential PET-MAD, first guess at the structure, which DFT may not use (8 atoms): 12 s on 4 vCPUs (AMD EPYC).", "r²SCAN single point, 10 runs (8 atoms): from 17 s (288 k-points, light settings) to 59 s (616 k-points) on 4 vCPUs, summing to 6.4 min.", "r²SCAN single point, 4 runs (16 atoms, spin-polarised, light settings): from 23 s (120 k-points) to 35 s (144 k-points) on 16 vCPUs (AMD EPYC), summing to 1.8 min.", "r²SCAN relaxation, 2 runs (8 atoms): 19 s (270 k-points, 7 steps) and 23 s (616 k-points, 5 steps) on 16 vCPUs (AMD EPYC).", "r²SCAN single point with band energies (8 atoms, 280 k-points, bands at 282 k-points): 18 s on 16 vCPUs (AMD EPYC).", "r²SCAN single point with density of states (8 atoms, 128 k-points, 1,024-point k-mesh for the density of states): 36 s on 4 vCPUs (AMD EPYC).", "r²SCAN+SOC single point with density of states (8 atoms, 128 k-points, 1,024-point k-mesh for the density of states): 39 s on 16 vCPUs (AMD EPYC).", "Together these used 84 vCPU-minutes."]}}